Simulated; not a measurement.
{"property": "adsorption energy", "adsorbate": "InMe3", "adsorbate_name": "trimethylindium", "adsorbate_formula": "C3H9In", "surface": "a free sheet of graphene", "series": ["Adsorption of InMe3 on layered materials, changing the material"], "definition": "The energy of the slab with one adsorbate, less those of the relaxed clean slab and the free adsorbate, so that a negative one means binding. It has no zero-point, thermal or spin–orbit term.", "method": "Plane-wave PAW DFT, with a dipole correction and Gaussian smearing of 0.2 eV, extrapolated to none. r²SCAN+rVV10 relaxed the slabs at a cutoff of 570 eV with a shifted 3×3 mesh. rev-vdW-DF2 and RPBE-D3 are self-consistent single points on those structures, at 510 eV. D3 is the dftd3 library's, with zero damping for RPBE. The free adsorbate is in a box, at Γ with 0.01 eV of smearing, relaxed from a conformer that the learned potential OrbMol chose. The DFT code's cutoffs are the middle of a smooth edge, and its single points have its search for lower electronic states. The slab's runs have no spin.", "slab": "The sheet has the bulk crystal's lattice, and one atom is held so that it can't drift. Its cell has 50 C, and one adsorbate on one side, which is 0.77 per nm².", "search": "The learned potential PET-MAD with D3 and another learned potential proposed poses from 240 starts and 48 further moves. DFT took a few steps in 5 trials, and went on to relax 2. The search was for the whole molecule, and didn't look for its reactions, whose products may lie much lower. Starts were put in contact, so a barrier may lie between the gas and a structure here.", "known_errors": "Against 9 measured energies of hydrocarbons, N₂ and CO on graphite or graphene, r²SCAN+rVV10 passed our check. It missed them by 0.01 eV on average (3% of their mean), and changes between like cases by 0.02 eV (7%). The other methods' errors in the energies were 6% in rev-vdW-DF2 and 6% in RPBE-D3. None of those adsorbates had In, so this case counts as unchecked. In 76 adsorptions of molecules on silicon and, less often, its oxide and nitride, mostly weak ones, the mean differences from our values corrected to CCSD(T) were 8% (0.05 eV) for r²SCAN+rVV10, 10% for rev-vdW-DF2, 12% for ωB97M-V, 15% for RPBE-D3 and 17% for HSE06-D3. In 70 random cases, two searches that were at least as thorough as this one differed by over 0.05 eV in five (by up to 1.2 eV, or about 50%), and in a sixth only one of them found a minimum with the molecule whole. So a lower structure is missed in a few per cent or more. In 25 cases, 1.3 to 2 times the area moved the energy by 0.02 eV on average (1%), and 0.19 at most. In 27 cases on nine crystalline faces, a slab half as thick again moved it by 0.01 eV on average (1%) and 0.08 at most, but on rutile TiO₂(110) the thickness moved it by up to 0.3 eV (12%).", "adsorption_energy_eV": {"r²SCAN+rVV10": -0.57, "rev-vdW-DF2": -0.52, "RPBE-D3": -0.52}, "agreement": "The 3 functionals agree on the sign. They span 0.05 eV, or 9% of r²SCAN+rVV10's value.", "log10_of_the_desorption_rate_per_s": {"about": "Only an estimate, which takes the binding energy for the barrier. Its prefactor of 1e16 per second is assumed, and could be off by two or three powers of ten. Each 0.1 eV of error in the energy is about another, and r²SCAN+rVV10 mostly binds too strongly, so the true rate is probably higher, and may lie outside the range. A reaction may come first.", "150 °C": {"r²SCAN+rVV10": 9, "range_over_the_functionals": [9, 10]}, "300 °C": {"r²SCAN+rVV10": 11, "range_over_the_functionals": [11, 11]}}, "in_r²SCAN+rVV10": {"geometry": {"about": "A bond here is a distance within 0.4 Å of the sum of two covalent radii, or 0.3 Å with H.", "binding": "No atom of it is within bonding distance of the surface, and it has no ordinary hydrogen bond.", "pair_that_comes_nearest_to_a_bond_ang": {"adsorbate In to surface C": 3.17}, "height_of_its_lowest_In_over_the_outermost_C_ang": 3.17, "largest_move_in_the_slab_but_for_H_ang": {"C": 0.01}, "shortest_distance_to_its_periodic_images_ang": 6.87}, "parts_of_the_energy_eV": {"straining_the_slab": 0.0, "straining_the_adsorbate": 0.02, "joining_the_two_in_those_shapes": -0.59}, "rVV10's_term_within_the_whole_eV": -0.33, "bader_charges_e": {"net_on_the_adsorbate's_atoms": 0.0}, "dipole_of_the_free_adsorbate_debye": 0.01, "work_function_clean_and_covered_eV": [4.27, 4.42], "structure": {"about": "In Å, from the slab's nearest atom, with z along the outward normal.", "cell_ang": [[12.274, 0.0, 0.0], [-6.137, 10.629, 0.0], [0.0, 0.0, 21.0]], "adsorbate": ["In 2.46 0.02 3.18", "C 2.52 -2.15 3.34", "H 3.42 -2.56 2.89", "H 1.65 -2.62 2.88", "H 2.52 -2.41 4.40", "C 0.55 1.05 3.34", "H -0.26 0.48 2.87", "H 0.59 2.05 2.89", "H 0.32 1.17 4.40", "C 4.30 1.16 3.33", "H 4.52 1.30 4.39", "H 5.15 0.63 2.88", "H 4.21 2.14 2.87"], "nearest_atoms_of_the_slab": ["C 0.00 0.00 0.00", "C 3.68 2.13 -0.01", "C 3.68 -2.13 0.00", "C 1.23 -2.13 0.00", "C 4.91 0.00 0.00", "C 1.23 2.13 -0.01", "C 4.91 1.42 0.00", "C 2.46 -2.84 0.00", "C 0.00 1.42 0.00", "C 2.46 0.00 0.01", "C 3.68 3.54 0.00", "C -1.23 -0.71 0.01", "C 4.91 -2.84 0.01", "C 0.00 -2.84 0.01", "C 6.14 -0.71 0.01", "C 1.23 3.54 0.00", "C 6.14 2.13 0.01", "C 2.46 -4.25 0.01", "C -1.23 2.13 0.01", "C 3.69 -0.71 0.00", "C 1.23 -0.71 0.01", "C 2.46 1.42 0.00", "C 4.91 4.25 0.01", "C -2.45 0.00 0.02", "C 4.91 -4.25 0.01", "C 0.00 4.25 0.01", "C 7.37 0.00 0.02", "C 0.00 -4.25 0.01"]}}, "orbital_levels_from_the_vacuum_eV": {"about": "An empty level within 1.2 eV of the vacuum is left out.", "r²SCAN+rVV10": {"free_adsorbate": {"highest_filled": -6.04, "lowest_empty": -1.29}}}, "runs_below": "They are those on the slab with its adsorbate, and any that ran out of memory. The references' had like inputs, and are left out with their warnings. The first steps were stopped after six on purpose, which the DFT code can call a failure.", "run_times": ["relaxations with a learned potential, and not DFT (63 atoms): 23 s on one shared H100.", "search for poses with the learned potential PET-MAD-S 1.6.0 and D3 (63 atoms): 1,247 s on 16 vCPUs (AMD EPYC).", "r²SCAN+rVV10 first steps from several poses in the DFT code, 2 runs (63 atoms): 177 to 660 s each on 8 vCPUs (AMD EPYC).", "r²SCAN+rVV10 relaxation, 2 runs (63 atoms): 62 to 480 s each on 8 vCPUs (AMD EPYC).", "r²SCAN+rVV10 single point (63 atoms): 123 s on 8 vCPUs (AMD EPYC).", "rev-vdW-DF2 and RPBE single points (63 atoms): 69 s on 8 vCPUs (AMD EPYC)."]}